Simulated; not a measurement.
{"formula": "La2InAlO6", "space_group": "P2_1/c", "property": "effective masses", "method": {"name": "r²SCAN without spin–orbit coupling or phonons, as the bare bands' conductivity masses, averaged over each edge's carriers at 300 K", "program": "The DFT code and BoltzTraP2 26.3.1", "known_error": "In our tests against HSE06 with spin–orbit coupling, r²SCAN's mean masses were 8% off for the electrons of 12 semiconductors and 13% off for the holes of nine, which were mostly too light."}, "notes": ["A carrier's mass is the harmonic mean over directions.", "The distance to the next band is the least at one k-point, among the states within 0.1 eV of the edge.", "Coordinates of k are in the reciprocal axes of the conventional cell.", "The remaining notes are on the crystal's structure and ground state.", "The gap in r²SCAN is typically 20 to 30% too narrow, by our tests."], "values": {"electron_mass_mₑ": 0.67, "electron_masses_by_direction_mₑ": {"along b": 0.55, "normal to the ab plane": 0.69, "along a": 0.84}, "electron_density_of_states_mass_mₑ": 0.66, "effective_density_of_conduction_states_at_300_K_per_cm3": 1.3e+19, "conduction_bottom_at": "Γ", "distance_to_the_next_conduction_band_eV": 0.36, "hole_mass_mₑ": 2.7, "hole_masses_by_direction_mₑ": {"along b": 2.2, "at 26° from the normal to the bc plane": 2.6, "at 7° from [10−1]": 3.4}, "hole_density_of_states_mass_mₑ": 2.7, "effective_density_of_valence_states_at_300_K_per_cm3": 1.1e+20, "valence_top_at": "zone-boundary point k = (0.5, 0, 0)", "distance_to_the_next_valence_band_eV": 0.0}, "structure": {"cell": {"a": 5.592, "b": 5.634, "c": 9.676, "beta": 124.88}, "sites": [["La", "4e", 0.2594, 0.0341, 0.7505], ["In", "2a", 0, 0, 0], ["Al", "2d", 0.5, 0, 0.5], ["O", "4e", 0.1815, 0.0205, 0.2649], ["O", "4e", 0.2727, 0.7001, 0.0436], ["O", "4e", 0.3483, 0.2266, 0.0463]], "relaxed_in": "r²SCAN", "starting_structure": "a calculated one from the Alexandria database"}, "ground_state": {"method": "r²SCAN", "program": "dft", "energy_above_hull_meV_per_atom": 37, "magnetic_order": "none"}, "run_times": {"this_property": ["r²SCAN single point with band energies, 5 runs (20 atoms, 36 k-points): from 11 s (bands at 67 k-points) to 30 s (bands at 320 k-points) on 16 vCPUs (AMD EPYC), summing to 1.7 min.", "BoltzTraP2, band interpolation and Boltzmann transport (20 atoms, 8 bands, 574 irreducible k-points): 11 s on 4 vCPUs (AMD EPYC).", "Together these used 28 vCPU-minutes."]}}